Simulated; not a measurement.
{"formula": "KMg3(CO3)4", "space_group": "R32", "property": "Bader charges", "method": {"name": "r²SCAN, with Bader's analysis of the density", "program": "our DFT code", "known_error": "In our tests on over 100 crystals, our DFT code's and VASP's mean charges of an element differed by 0.01 e in the median, and by about 0.3 e at most, in perchlorates, where our DFT code's match a calculation with all the electrons."}, "notes": ["Sites are numbered by element in the order of the structure's list, and are given only where an element's atoms differ by 0.05 e or more.", "A Bader charge is not an oxidation state: in a salt it's usually smaller, and in an alloy it also counts how the atoms share the space.", "Our own script averages the atoms' charges, and gives any maximum of the density on a bond between two like atoms of a non-metal or metalloid to those atoms.", "Electrons between the atoms, as in an electride, count as an atom's unless the density has a maximum there.", "The remaining notes are on the crystal's structure and ground state.", "Without a U, r²SCAN can turn an insulating oxide or halide with moments into a metal.", "r²SCAN can give a metal moments that are too large, or that the real one lacks, and can choose the wrong order."], "caution": "The crystal's structure or ground state is in some doubt; see the notes after the results.", "values": {"mean_charges_e": {"K": 0.87, "Mg": 1.79, "C": 2.42, "O": -1.32}, "charges_of_unlike_sites_e": {"O1": -1.37, "O2": -1.33, "O3": -1.3}, "mean_basin_volumes_Å3": {"K": 16.4, "Mg": 4.8, "C": 2.9, "O": 14.3}}, "structure": {"cell": {"a": 9.538, "c": 8.152}, "sites": [["K", "3a", 0, 0, 0], ["Mg", "9d", 0.5506, 0, 0], ["C", "3b", 0, 0, 0.5], ["C", "9e", 0.4513, 0, 0.5], ["O", "9e", 0.5876, 0, 0.5], ["O", "9e", 0.8655, 0, 0.5], ["O", "18f", 0.0115, 0.2157, 0.2027]], "relaxed_in": "r²SCAN", "starting_structure": "a calculated one from the Alexandria database"}, "ground_state": {"method": "r²SCAN", "program": "our DFT code", "energy_above_hull_meV_per_atom": 50, "magnetic_order": "ferromagnetic", "kind_of_order_is_decided_in_this_method": false}, "notes_on_the_results": {"notes": ["The remaining notes are on the crystal's structure and ground state.", "The magnetic order is undecided, since a rougher run with opposed spins, which are slight within the atomic spheres, ended near or below parallel spins and wasn't followed up.", "The ground state's Fermi level lies about 0.1 eV below a gap of about 5.6 eV, with 1 hole between them for every 20 atoms. A functional without exact exchange, or a high symmetry, can spread out a carrier that the real crystal traps."]}, "run_times": {"this_property": ["Our DFT code, r²SCAN single point with Bader charges (20 atoms, 486 k-points, spin-polarised): 56 s on 16 vCPUs (Intel Xeon)."]}}